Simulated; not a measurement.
{"material": "amorphous Sr₀.₈Hf₀.₂O₁.₂ on InGaP₂", "family": "amorphous insulators on silicon, germanium and other cubic channels", "design": {"channel": "InGaP2", "host": "Sr", "guest": "Hf", "share": 0.2, "nitrogen": 0}, "what": "one periodic stack of amorphous Sr₀.₈Hf₀.₂O₁.₂ and InGaP₂(001), with two interfaces", "formula": "Ga24Hf12In24Sr48O84P40", "method": "A stack is periodic, with two abrupt interfaces on InGaP₂(001), and has no native oxide, interlayer, hydrogen or fixed charge. Both of the channel's faces end in Ga and In. The insulator has just enough extra anions to take the electrons of the faces' cut bonds. The channel is an unstrained, ordered cell of eight atoms, and not a random alloy. The insulator was melted and quenched between the faces by the learned potential PET-MAD, with every mass set to 25 u, under restraints that keep the channel whole, its back bonds free of anions, the anions apart and the film unpolarised. Then r²SCAN relaxed it for up to about eight steps at one k-point, with the channel's inner planes held, and lined up the two sides by the potentials at their atoms. The insulator's edges are medians over 6 cells of the glass alone, which PET-MAD quenched and r²SCAN relaxed. They are from PBE0 with 1/ε∞ of exact exchange, in one snapshot of PET-MAD's zero-point and 300 K vibrations. The channel's edges are HSE06's at r²SCAN's lattice, with the valence edge raised as spin–orbit coupling raises r²SCAN's. The code is our DFT code, but for the channel's lattice and spin–orbit shift and the glass's ε∞, which are VASP's.", "check_against_measurements": {"summary": "This method failed its check, against internal photoemission from one group on 12 channels and photoemission from seven groups on silicon. Between channels, a change in the insulator's conduction edge over the channel's valence edge was 0.68 eV off (root mean square), where 0.5 was allowed and predicting no change gives 0.70. A change of insulator was 0.69 eV off for electrons, against 0.64, and 0.87 for holes, against 0.92. Without silica, both were about twice as far off as predicting no change. Against internal photoemission, the conduction edges of insulators other than silica lay 0.5 eV too low on silicon, on average, and 0.5 eV too high on germanium. Barriers for holes were 0.7 eV too high on average, and Al₂O₃'s and HfO₂'s on silicon 0.9 to 2.3 eV too high. Nine of the alloy channels weren't compared, SiGe among them. The channel's gap, which the barrier for electrons subtracts, is unchecked, as are the density, the permittivity and the bonds.", "properties": {}}, "caveats": ["The potential feels no long-range field, and it sets where the ions near the interface end up, and so the interface's dipole. Melting eight pairs again in r²SCAN moved their mean barriers by up to 0.7 eV, and the standard errors leave that out.", "A stack has a gap if r²SCAN gives it over 0.3 eV at its one k-point. The others are averaged in, and the mean is unsound if they are the majority.", "By our own rule, a cell is partly crystallised if its cations' strongest Bragg peak is over half a perfect crystal's. Glassy ones have 0.15 to 0.4 of it, and some lie between.", "The hybrid's gaps of these glasses can miss those of real films by about 2 eV either way. Silica's is 9.9 eV against a measured 8.9 (Afanas'ev and Stesmans, 2000)."], "this_stack": {"electron_barrier_ev": 1.242, "hole_barrier_ev": 1.836, "r2scan_gap_at_one_k_point_ev": 1.837}, "mean_of_all_stacks": {"electron_barrier_ev": 1.341, "hole_barrier_ev": 1.735, "percent_with_a_gap": 100.0}, "partly_crystallised": false, "strongest_bragg_peak_of_the_cations": 0.202, "mean_atom_of_the_channel_faces": {"bonds_to_insulator_anions": 2.0, "bonds_to_insulator_cations": 0.0, "bonds_along_the_face": 0.0, "share_with_under_four_bonds": 0.0}, "largest_force_left_ev_angstrom": 0.095, "quench_ps": 13.8, "structure_from_learned_potential": {"lattice_angstrom": [[11.355, 0.0, 0.0], [0.0, 11.355, 0.0], [0.0, 0.0, 36.765]], "sites_fractional": [["Ga", 0.0335, 0.0246, 0.3847], ["In", 0.2662, 0.2492, 0.3797], ["Ga", 0.9773, 0.4725, 0.3874], ["In", 0.2713, 0.7657, 0.3844], ["Ga", 0.4988, 0.976, 0.3844], ["In", 0.7522, 0.2588, 0.3947], ["Ga", 0.49, 0.4849, 0.3826], ["In", 0.7123, 0.6931, 0.3905], ["P", 0.1123, 0.3715, 0.3477], ["P", 0.4003, 0.1175, 0.3462], ["P", 0.1151, 0.8722, 0.348], ["P", 0.3811, 0.6215, 0.3456], ["P", 0.6194, 0.3642, 0.3493], ["P", 0.8847, 0.1283, 0.3512], ["P", 0.6194, 0.854, 0.3481], ["P", 0.8812, 0.6177, 0.3507], ["Ga", 0.9962, 0.2471, 0.3095], ["In", 0.2516, 0.9999, 0.3088], ["Ga", 0.9958, 0.748, 0.3097], ["In", 0.2441, 0.4976, 0.3085], ["Ga", 0.5037, 0.2487, 0.3084], ["In", 0.7505, 0.9967, 0.3116], ["Ga", 0.499, 0.7481, 0.3079], ["In", 0.7485, 0.4966, 0.3093], ["P", 0.1144, 0.125, 0.2702], ["P", 0.3856, 0.375, 0.2702], ["P", 0.1144, 0.625, 0.2702], ["P", 0.3856, 0.875, 0.2702], ["P", 0.6144, 0.125, 0.2702], ["P", 0.8856, 0.375, 0.2702], ["P", 0.6144, 0.625, 0.2702], ["P", 0.8856, 0.875, 0.2702], ["Ga", 0.0, 0.0, 0.2316], ["In", 0.25, 0.25, 0.2316], ["Ga", 0.0, 0.5, 0.2316], ["In", 0.25, 0.75, 0.2316], ["Ga", 0.5, 0.0, 0.2316], ["In", 0.75, 0.25, 0.2316], ["Ga", 0.5, 0.5, 0.2316], ["In", 0.75, 0.75, 0.2316], ["P", 0.1144, 0.375, 0.193], ["P", 0.3856, 0.125, 0.193], ["P", 0.1144, 0.875, 0.193], ["P", 0.3856, 0.625, 0.193], ["P", 0.6144, 0.375, 0.193], ["P", 0.8856, 0.125, 0.193], ["P", 0.6144, 0.875, 0.193], ["P", 0.8856, 0.625, 0.193], ["Ga", 0.0, 0.25, 0.1544], ["In", 0.25, 0.0, 0.1544], ["Ga", 0.0, 0.75, 0.1544], ["In", 0.25, 0.5, 0.1544], ["Ga", 0.5, 0.25, 0.1544], ["In", 0.75, 0.0, 0.1544], ["Ga", 0.5, 0.75, 0.1544], ["In", 0.75, 0.5, 0.1544], ["P", 0.1144, 0.125, 0.1158], ["P", 0.3856, 0.375, 0.1158], ["P", 0.1144, 0.625, 0.1158], ["P", 0.3856, 0.875, 0.1158], ["P", 0.6144, 0.125, 0.1158], ["P", 0.8856, 0.375, 0.1158], ["P", 0.6144, 0.625, 0.1158], ["P", 0.8856, 0.875, 0.1158], ["Ga", 0.9985, 0.0049, 0.0765], ["In", 0.2492, 0.252, 0.0772], ["Ga", 0.9991, 0.502, 0.0792], ["In", 0.2501, 0.7574, 0.0742], ["Ga", 0.4917, 0.0032, 0.077], ["In", 0.7487, 0.2515, 0.0774], ["Ga", 0.5031, 0.4972, 0.0778], ["In", 0.7501, 0.7508, 0.0775], ["P", 0.1116, 0.3826, 0.04], ["P", 0.3835, 0.1348, 0.0366], ["P", 0.1156, 0.8973, 0.0343], ["P", 0.3994, 0.6239, 0.0388], ["P", 0.6174, 0.3762, 0.0379], ["P", 0.8835, 0.1304, 0.0367], ["P", 0.6115, 0.8767, 0.0403], ["P", 0.8909, 0.6259, 0.0403], ["Ga", 0.989, 0.2732, 0.0003], ["In", 0.2273, 0.0553, 0.9936], ["Ga", 0.0092, 0.7465, 0.0029], ["In", 0.2367, 0.5248, 0.0055], ["Ga", 0.5125, 0.2507, 0.9965], ["In", 0.7215, 0.0243, 0.0037], ["Ga", 0.5367, 0.731, 0.0005], ["In", 0.7655, 0.4929, 0.0019], ["Hf", 0.0256, 0.0109, 0.8584], ["O", 0.9986, 0.4289, 0.6441], ["O", 0.5662, 0.5958, 0.4114], ["Sr", 0.0983, 0.103, 0.6797], ["O", 0.459, 0.0349, 0.5568], ["O", 0.0913, 0.6735, 0.8876], ["O", 0.3466, 0.8289, 0.8828], ["Sr", 0.962, 0.9308, 0.6282], ["Hf", 0.8926, 0.7885, 0.8018], ["Sr", 0.0689, 0.1197, 0.7775], ["O", 0.7871, 0.7836, 0.7604], ["Sr", 0.5214, 0.9703, 0.9394], ["O", 0.3635, 0.2714, 0.5798], ["Sr", 0.9517, 0.9906, 0.9469], ["O", 0.5452, 0.146, 0.6267], ["O", 0.0051, 0.3553, 0.8098], ["O", 0.3062, 0.2922, 0.8714], ["Hf", 0.2803, 0.2683, 0.7284], ["Sr", 0.7017, 0.051, 0.849], ["Hf", 0.0522, 0.5903, 0.6501], ["Sr", 0.1069, 0.7993, 0.7336], ["O", 0.6019, 0.132, 0.9784], ["O", 0.9132, 0.1507, 0.6439], ["O", 0.7149, 0.6126, 0.6511], ["Sr", 0.7857, 0.3297, 0.7996], ["Sr", 0.3191, 0.3839, 0.6368], ["O", 0.1759, 0.9477, 0.638], ["O", 0.7547, 0.967, 0.6226], ["O", 0.1499, 0.1022, 0.4997], ["O", 0.5236, 0.591, 0.8864], ["O", 0.2906, 0.4766, 0.4973], ["Sr", 0.3009, 0.7784, 0.6296], ["Sr", 0.9924, 0.7458, 0.4409], ["Hf", 0.4677, 0.7883, 0.7238], ["Sr", 0.7441, 0.976, 0.5548], ["Sr", 0.0733, 0.4698, 0.7568], ["O", 0.158, 0.9401, 0.8231], ["O", 0.5933, 0.4963, 0.5798], ["O", 0.0165, 0.6327, 0.7017], ["Sr", 0.2657, 0.6895, 0.5028], ["O", 0.8151, 0.6768, 0.8337], ["O", 0.0404, 0.5414, 0.4276], ["O", 0.7923, 0.4446, 0.7382], ["Sr", 0.5005, 0.4609, 0.5173], ["Sr", 0.9268, 0.306, 0.5974], ["O", 0.3758, 0.3845, 0.4036], ["Hf", 0.0134, 0.1105, 0.5319], ["Sr", 0.5099, 0.1983, 0.7884], ["Hf", 0.519, 0.1888, 0.5728], ["O", 0.9918, 0.7134, 0.6168], ["O", 0.4762, 0.0574, 0.8372], ["Sr", 0.2434, 0.5114, 0.4352], ["O", 0.0935, 0.1961, 0.5737], ["Hf", 0.4656, 0.8551, 0.5381], ["Sr", 0.6845, 0.6478, 0.5423], ["Sr", 0.2988, 0.0589, 0.8732], ["Sr", 0.0729, 0.7739, 0.5596], ["O", 0.2794, 0.1429, 0.7677], ["Hf", 0.4953, 0.7554, 0.8693], ["O", 0.6145, 0.9163, 0.5046], ["O", 0.5615, 0.6455, 0.735], ["O", 0.6959, 0.1189, 0.6892], ["O", 0.503, 0.4452, 0.6594], ["O", 0.037, 0.6969, 0.7908], ["O", 0.897, 0.9495, 0.8227], ["Sr", 0.3639, 0.9475, 0.7919], ["Sr", 0.2159, 0.8018, 0.9329], ["Sr", 0.8692, 0.2772, 0.9037], ["O", 0.3717, 0.8998, 0.4052], ["O", 0.3118, 0.0448, 0.9442], ["O", 0.5249, 0.9388, 0.7426], ["O", 0.5782, 0.9999, 0.4262], ["O", 0.487, 0.6882, 0.5141], ["Sr", 0.6341, 0.8037, 0.6355], ["O", 0.4543, 0.3327, 0.9587], ["Sr", 0.9796, 0.1956, 0.4492], ["O", 0.142, 0.6688, 0.987], ["O", 0.8908, 0.365, 0.4131], ["Sr", 0.8869, 0.3161, 0.6917], ["Sr", 0.9291, 0.4954, 0.4852], ["O", 0.201, 0.496, 0.8229], ["Sr", 0.2607, 0.2838, 0.9362], ["O", 0.4596, 0.7715, 0.9589], ["O", 0.2202, 0.5856, 0.6402], ["O", 0.9889, 0.967, 0.4298], ["Sr", 0.4985, 0.0798, 0.4815], ["Sr", 0.7481, 0.2687, 0.509], ["Hf", 0.6412, 0.4707, 0.6301], ["O", 0.9802, 0.2949, 0.5125], ["O", 0.4579, 0.8281, 0.6717], ["O", 0.2819, 0.2119, 0.6769], ["O", 0.8903, 0.0764, 0.8895], ["O", 0.4666, 0.7332, 0.8167], ["O", 0.1019, 0.9516, 0.9019], ["O", 0.7177, 0.1411, 0.7871], ["Sr", 0.5681, 0.4266, 0.7222], ["Sr", 0.7508, 0.7545, 0.9298], ["O", 0.733, 0.4817, 0.5072], ["Sr", 0.4625, 0.5421, 0.9468], ["O", 0.0344, 0.6814, 0.5039], ["O", 0.8922, 0.3779, 0.9724], ["O", 0.7458, 0.3316, 0.6389], ["O", 0.4598, 0.252, 0.7284], ["Sr", 0.4781, 0.0898, 0.6866], ["O", 0.0872, 0.2674, 0.7273], ["Sr", 0.5298, 0.7867, 0.453], ["Sr", 0.9855, 0.5547, 0.8455], ["O", 0.7118, 0.1805, 0.5754], ["O", 0.0051, 0.9821, 0.7291], ["O", 0.3148, 0.7714, 0.7483], ["O", 0.2208, 0.7309, 0.4379], ["O", 0.769, 0.7615, 0.4387], ["O", 0.2522, 0.4884, 0.951], ["O", 0.5475, 0.4291, 0.7986], ["O", 0.3004, 0.8169, 0.5632], ["Sr", 0.0537, 0.5495, 0.9368], ["O", 0.7137, 0.2957, 0.8627], ["O", 0.0533, 0.3906, 0.8893], ["O", 0.7542, 0.1892, 0.4453], ["Sr", 0.7569, 0.0027, 0.7413], ["O", 0.1048, 0.1625, 0.8476], ["O", 0.1486, 0.1301, 0.4065], ["O", 0.742, 0.9402, 0.9552], ["O", 0.6514, 0.6243, 0.9782], ["Hf", 0.7268, 0.1375, 0.6366], ["Sr", 0.2179, 0.9651, 0.4509], ["Sr", 0.6451, 0.6289, 0.7958], ["O", 0.6218, 0.8595, 0.8858], ["O", 0.5927, 0.8119, 0.5749], ["Sr", 0.2505, 0.0509, 0.5855], ["Hf", 0.1504, 0.3403, 0.8474], ["Sr", 0.7984, 0.6347, 0.7117], ["Sr", 0.2167, 0.3066, 0.5285], ["Sr", 0.2031, 0.7371, 0.8388], ["O", 0.537, 0.2496, 0.5203], ["O", 0.089, 0.1757, 0.9728], ["O", 0.3739, 0.9009, 0.4908], ["O", 0.9456, 0.7727, 0.9582], ["Sr", 0.5218, 0.3825, 0.864], ["O", 0.8627, 0.075, 0.506], ["Sr", 0.7721, 0.9734, 0.4528], ["O", 0.2788, 0.4391, 0.7391], ["O", 0.992, 0.9634, 0.5633], ["Sr", 0.3677, 0.5527, 0.7846]]}, "structure_after_r2scan": {"lattice_angstrom": [[11.355, 0.0, 0.0], [0.0, 11.355, 0.0], [0.0, 0.0, 36.765]], "sites_fractional": [["Ga", 0.0328, 0.0244, 0.3842], ["In", 0.2644, 0.2495, 0.3792], ["Ga", 0.9778, 0.4723, 0.388], ["In", 0.2708, 0.7648, 0.3842], ["Ga", 0.4967, 0.978, 0.3835], ["In", 0.7534, 0.2588, 0.3945], ["Ga", 0.4895, 0.4848, 0.3827], ["In", 0.7114, 0.6932, 0.3912], ["P", 0.1115, 0.3722, 0.3473], ["P", 0.3991, 0.119, 0.3454], ["P", 0.1143, 0.8708, 0.3476], ["P", 0.382, 0.6216, 0.3454], ["P", 0.6187, 0.3635, 0.3492], ["P", 0.8841, 0.1281, 0.3505], ["P", 0.6188, 0.8537, 0.3481], ["P", 0.8813, 0.6185, 0.3511], ["Ga", 0.9958, 0.2469, 0.3094], ["In", 0.2505, 0.9988, 0.309], ["Ga", 0.9949, 0.7468, 0.3098], ["In", 0.2445, 0.4976, 0.3085], ["Ga", 0.5036, 0.2494, 0.308], ["In", 0.75, 0.9957, 0.3116], ["Ga", 0.4991, 0.7479, 0.308], ["In", 0.7486, 0.4967, 0.3098], ["P", 0.1144, 0.125, 0.2702], ["P", 0.3856, 0.375, 0.2702], ["P", 0.1144, 0.625, 0.2702], ["P", 0.3856, 0.875, 0.2702], ["P", 0.6144, 0.125, 0.2702], ["P", 0.8856, 0.375, 0.2702], ["P", 0.6144, 0.625, 0.2702], ["P", 0.8856, 0.875, 0.2702], ["Ga", 0.0, 0.0, 0.2316], ["In", 0.25, 0.25, 0.2316], ["Ga", 0.0, 0.5, 0.2316], ["In", 0.25, 0.75, 0.2316], ["Ga", 0.5, 0.0, 0.2316], ["In", 0.75, 0.25, 0.2316], ["Ga", 0.5, 0.5, 0.2316], ["In", 0.75, 0.75, 0.2316], ["P", 0.1144, 0.375, 0.193], ["P", 0.3856, 0.125, 0.193], ["P", 0.1144, 0.875, 0.193], ["P", 0.3856, 0.625, 0.193], ["P", 0.6144, 0.375, 0.193], ["P", 0.8856, 0.125, 0.193], ["P", 0.6144, 0.875, 0.193], ["P", 0.8856, 0.625, 0.193], ["Ga", 0.0, 0.25, 0.1544], ["In", 0.25, 0.0, 0.1544], ["Ga", 0.0, 0.75, 0.1544], ["In", 0.25, 0.5, 0.1544], ["Ga", 0.5, 0.25, 0.1544], ["In", 0.75, 0.0, 0.1544], ["Ga", 0.5, 0.75, 0.1544], ["In", 0.75, 0.5, 0.1544], ["P", 0.1144, 0.125, 0.1158], ["P", 0.3856, 0.375, 0.1158], ["P", 0.1144, 0.625, 0.1158], ["P", 0.3856, 0.875, 0.1158], ["P", 0.6144, 0.125, 0.1158], ["P", 0.8856, 0.375, 0.1158], ["P", 0.6144, 0.625, 0.1158], ["P", 0.8856, 0.875, 0.1158], ["Ga", 0.9978, 0.0056, 0.0763], ["In", 0.2482, 0.2526, 0.0771], ["Ga", 0.9983, 0.5027, 0.0789], ["In", 0.2489, 0.7579, 0.0741], ["Ga", 0.4907, 0.0037, 0.0768], ["In", 0.748, 0.2518, 0.0774], ["Ga", 0.5017, 0.4982, 0.0777], ["In", 0.7491, 0.7518, 0.0777], ["P", 0.1097, 0.3826, 0.0397], ["P", 0.3815, 0.1343, 0.0363], ["P", 0.1141, 0.897, 0.0341], ["P", 0.3972, 0.6248, 0.0385], ["P", 0.6149, 0.3758, 0.0381], ["P", 0.8812, 0.1306, 0.0364], ["P", 0.6102, 0.8766, 0.0403], ["P", 0.8886, 0.6266, 0.0402], ["Ga", 0.9851, 0.2741, 0.0], ["In", 0.2227, 0.0564, 0.9932], ["Ga", 0.0054, 0.7477, 0.0023], ["In", 0.2332, 0.5267, 0.0046], ["Ga", 0.5093, 0.2519, 0.9963], ["In", 0.717, 0.026, 0.003], ["Ga", 0.5365, 0.7305, 0.0002], ["In", 0.7619, 0.4935, 0.0021], ["Hf", 0.016, 0.0131, 0.8578], ["O", 0.9904, 0.4321, 0.6421], ["O", 0.566, 0.5952, 0.4112], ["Sr", 0.0765, 0.0992, 0.6824], ["O", 0.446, 0.0388, 0.5571], ["O", 0.0818, 0.6708, 0.887], ["O", 0.3359, 0.8274, 0.8827], ["Sr", 0.9565, 0.9316, 0.6257], ["Hf", 0.8819, 0.7904, 0.8013], ["Sr", 0.0606, 0.1231, 0.7776], ["O", 0.7763, 0.7864, 0.7603], ["Sr", 0.5139, 0.9724, 0.9394], ["O", 0.3709, 0.2843, 0.5822], ["Sr", 0.9462, 0.9959, 0.9465], ["O", 0.5361, 0.1395, 0.6264], ["O", 0.9957, 0.3544, 0.8087], ["O", 0.2953, 0.2941, 0.8707], ["Hf", 0.2696, 0.2641, 0.7247], ["Sr", 0.6905, 0.0562, 0.8486], ["Hf", 0.0445, 0.5924, 0.6492], ["Sr", 0.0953, 0.8017, 0.7327], ["O", 0.5991, 0.1349, 0.9774], ["O", 0.907, 0.1514, 0.6424], ["O", 0.7214, 0.616, 0.6503], ["Sr", 0.775, 0.3326, 0.799], ["Sr", 0.3214, 0.3985, 0.6384], ["O", 0.1655, 0.9466, 0.6427], ["O", 0.7487, 0.9677, 0.6231], ["O", 0.1436, 0.1073, 0.4962], ["O", 0.5143, 0.5922, 0.8852], ["O", 0.291, 0.4717, 0.4979], ["Sr", 0.2903, 0.7798, 0.6291], ["Sr", 0.9898, 0.7446, 0.4414], ["Hf", 0.4585, 0.7878, 0.7215], ["Sr", 0.7466, 0.9762, 0.5532], ["Sr", 0.0637, 0.4671, 0.7553], ["O", 0.1475, 0.9407, 0.8221], ["O", 0.5979, 0.5155, 0.5784], ["O", 0.0071, 0.6339, 0.7007], ["Sr", 0.269, 0.6859, 0.5028], ["O", 0.8048, 0.6759, 0.8322], ["O", 0.0393, 0.5395, 0.4287], ["O", 0.7833, 0.4446, 0.7372], ["Sr", 0.5034, 0.4658, 0.5183], ["Sr", 0.9303, 0.3033, 0.5953], ["O", 0.3745, 0.3843, 0.403], ["Hf", 0.0178, 0.1094, 0.5326], ["Sr", 0.4969, 0.201, 0.7869], ["Hf", 0.5183, 0.1884, 0.5722], ["O", 0.9953, 0.7168, 0.615], ["O", 0.464, 0.0609, 0.8354], ["Sr", 0.2429, 0.5094, 0.4355], ["O", 0.1053, 0.1847, 0.5756], ["Hf", 0.4615, 0.8592, 0.5378], ["Sr", 0.6892, 0.6589, 0.5367], ["Sr", 0.2897, 0.0588, 0.8731], ["Sr", 0.0783, 0.7814, 0.5585], ["O", 0.2698, 0.1381, 0.7632], ["Hf", 0.4849, 0.7563, 0.869], ["O", 0.6129, 0.926, 0.5031], ["O", 0.5508, 0.6454, 0.7341], ["O", 0.694, 0.1305, 0.6889], ["O", 0.5081, 0.4555, 0.6579], ["O", 0.0256, 0.6989, 0.7899], ["O", 0.885, 0.9495, 0.8235], ["Sr", 0.3558, 0.9457, 0.7907], ["Sr", 0.1981, 0.7981, 0.9314], ["Sr", 0.8548, 0.2804, 0.9039], ["O", 0.3717, 0.8992, 0.4044], ["O", 0.306, 0.0513, 0.9435], ["O", 0.5162, 0.9371, 0.7409], ["O", 0.5752, 0.0067, 0.425], ["O", 0.4896, 0.6926, 0.5116], ["Sr", 0.6284, 0.802, 0.6328], ["O", 0.4495, 0.3356, 0.9591], ["Sr", 0.9803, 0.1906, 0.45], ["O", 0.1359, 0.6681, 0.986], ["O", 0.8948, 0.3599, 0.412], ["Sr", 0.875, 0.3198, 0.6894], ["Sr", 0.9401, 0.4924, 0.4889], ["O", 0.1914, 0.4948, 0.8212], ["Sr", 0.2574, 0.284, 0.9363], ["O", 0.4623, 0.7725, 0.9585], ["O", 0.2134, 0.5866, 0.6411], ["O", 0.9869, 0.9665, 0.4288], ["Sr", 0.4935, 0.0831, 0.4806], ["Sr", 0.7472, 0.2684, 0.5089], ["Hf", 0.6452, 0.4785, 0.6278], ["O", 0.9791, 0.2934, 0.5197], ["O", 0.4522, 0.8297, 0.6697], ["O", 0.2695, 0.2056, 0.672], ["O", 0.8836, 0.0825, 0.8887], ["O", 0.4529, 0.734, 0.8166], ["O", 0.0933, 0.953, 0.9009], ["O", 0.7044, 0.1444, 0.7867], ["Sr", 0.5631, 0.4262, 0.721], ["Sr", 0.7435, 0.759, 0.9298], ["O", 0.7416, 0.4813, 0.5075], ["Sr", 0.4567, 0.5447, 0.9464], ["O", 0.0373, 0.6822, 0.5041], ["O", 0.8884, 0.379, 0.9719], ["O", 0.7414, 0.3333, 0.6353], ["O", 0.4485, 0.2541, 0.7256], ["Sr", 0.4802, 0.0872, 0.6877], ["O", 0.0782, 0.266, 0.7258], ["Sr", 0.5255, 0.7923, 0.4521], ["Sr", 0.9758, 0.5549, 0.8441], ["O", 0.7054, 0.1779, 0.5749], ["O", 0.9851, 0.9831, 0.7312], ["O", 0.305, 0.7719, 0.7456], ["O", 0.2212, 0.7282, 0.4375], ["O", 0.7658, 0.7633, 0.4393], ["O", 0.2466, 0.49, 0.95], ["O", 0.5359, 0.4297, 0.7966], ["O", 0.3059, 0.7999, 0.5623], ["Sr", 0.0452, 0.5444, 0.9367], ["O", 0.7005, 0.296, 0.8618], ["O", 0.0404, 0.3921, 0.888], ["O", 0.7532, 0.1923, 0.4455], ["Sr", 0.7521, 0.0064, 0.741], ["O", 0.098, 0.1632, 0.8461], ["O", 0.1482, 0.1292, 0.4057], ["O", 0.738, 0.9462, 0.9539], ["O", 0.649, 0.6233, 0.9775], ["Hf", 0.721, 0.1387, 0.6354], ["Sr", 0.2161, 0.963, 0.4501], ["Sr", 0.6318, 0.6327, 0.7952], ["O", 0.6111, 0.8614, 0.885], ["O", 0.5967, 0.8174, 0.5716], ["Sr", 0.2687, 0.0948, 0.6075], ["Hf", 0.1398, 0.341, 0.8469], ["Sr", 0.7909, 0.637, 0.7119], ["Sr", 0.229, 0.2975, 0.53], ["Sr", 0.1945, 0.7369, 0.838], ["O", 0.5324, 0.2521, 0.5201], ["O", 0.0848, 0.1772, 0.9724], ["O", 0.3713, 0.9018, 0.4902], ["O", 0.9421, 0.7776, 0.9578], ["Sr", 0.5083, 0.3847, 0.8623], ["O", 0.8685, 0.0804, 0.5045], ["Sr", 0.7687, 0.9767, 0.4524], ["O", 0.2684, 0.4341, 0.7363], ["O", 0.9754, 0.9603, 0.5614], ["Sr", 0.3563, 0.5522, 0.7815]]}, "definitions": "The barrier for holes is the channel's valence edge less the insulator's, and that for electrons is the insulator's conduction edge less the channel's. By our own rule, the glass's valence edge passes over one filled level for every 20 anions, which in oxides usually puts it 0.2 to 0.7 eV under the highest, and with nitrogen can put it further. Its conduction edge passes over up to as many empty levels that are spread over fewer than ten atoms.", "run_times": ["r²SCAN and HSE06 on the channel's crystal in our DFT code (8 atoms): 85 s on 16 vCPUs (Intel Xeon).", "melt, quench and vibrations of the glass with PET-MAD, 6 runs (99 atoms): 2,639 to 2,759 s each on 4 vCPUs (AMD EPYC).", "r²SCAN relaxation of the glass in our DFT code, 6 runs (99 atoms): 403 to 711 s each on 16 vCPUs (AMD EPYC).", "levels of the glass in our DFT code, once with HSE06 and twice with dielectric-dependent PBE0, 6 runs (99 atoms): 349 to 619 s each on 16 vCPUs (AMD EPYC).", "melt and quench of the insulator on the channel with PET-MAD, 10 runs (232 atoms): 530 to 2,420 s each on 16 vCPUs (AMD EPYC, Intel Xeon).", "r²SCAN relaxation of the stack in our DFT code, 10 runs (232 atoms): 257 to 887 s each on 16 vCPUs (AMD EPYC, Intel Xeon)."]}